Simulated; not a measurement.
{"material": "amorphous Ti₆₄Si₃₆ oxide", "nominal_atomic_percent": {"O": 66.67, "Si": 12.0, "Ti": 21.33}, "how_its_cells_were_made": "The learned potential PET-MAD-S 1.6 cooled 6 melts of about 100 atoms (starting temperature 3400 to 3900 K) at 76 to 87 K/ps, with its pressure corrected to DFT's, to 45% of their starting temperature, and then to 300 K in a few ps. VASP, in r²SCAN+rVV10 without spin, then relaxed each glass's atoms and volume at 0 K. Springs kept the hot anions from pairing. So fast a quench leaves more disorder than a real glass has, and the composition may really crystallise or unmix.", "cell": "Number 3 of 6. One cell's values scatter about the glass's.", "atoms_in_the_cell": {"O": 68, "Si": 12, "Ti": 22}, "structure": {"method": "A learned potential's quench, last relaxed in r²SCAN+rVV10 by our DFT code.", "cubic_cell_side_angstrom": 10.858, "positions_angstrom": {"O": [[3.51, 2.46, 7.29], [8.46, 6.48, 1.41], [8.98, 10.52, 7.81], [10.68, 9.77, 10.75], [6.77, 1.91, 2.63], [9.48, 9.09, 5.7], [1.36, 1.03, 3.21], [3.94, 7.06, 8.85], [7.51, 1.22, 6.54], [10.17, 5.54, 5.7], [1.39, 6.23, 8.51], [1.45, 2.76, 9.16], [5.02, 3.81, 2.72], [10.42, 4.96, 0.37], [3.77, 1.64, 9.73], [2.23, 0.02, 5.52], [7.34, 8.3, 3.83], [9.34, 7.94, 8.17], [8.36, 5.58, 9.76], [3.74, 10.0, 3.29], [1.92, 8.76, 9.53], [4.82, 4.2, 5.71], [5.65, 2.53, 0.38], [0.72, 5.83, 2.68], [8.99, 2.46, 8.87], [9.59, 7.44, 3.58], [6.36, 1.25, 8.92], [4.65, 6.65, 6.39], [0.87, 3.31, 2.03], [6.61, 7.36, 7.8], [7.43, 9.43, 9.37], [6.01, 6.36, 2.59], [0.04, 1.05, 6.61], [8.32, 10.46, 0.89], [1.75, 6.97, 6.25], [7.83, 5.09, 7.1], [6.58, 9.62, 6.19], [4.87, 5.63, 0.01], [5.31, 0.58, 4.65], [10.68, 4.59, 8.26], [2.31, 10.29, 0.78], [8.75, 4.88, 3.48], [5.32, 10.79, 0.03], [5.22, 9.78, 8.2], [5.61, 4.93, 8.44], [9.29, 3.23, 6.51], [0.58, 9.43, 7.27], [3.23, 2.49, 4.65], [2.11, 0.44, 8.14], [3.61, 6.09, 4.0], [3.3, 8.73, 6.74], [2.05, 4.29, 6.18], [7.77, 10.74, 4.02], [3.21, 4.53, 9.04], [4.82, 8.44, 4.82], [2.02, 4.98, 0.41], [4.02, 8.29, 1.01], [6.84, 5.7, 4.88], [6.7, 7.79, 0.05], [8.18, 3.86, 1.1], [1.76, 8.19, 3.91], [7.51, 3.12, 4.62], [4.15, 1.29, 2.17], [10.5, 1.11, 1.2], [5.96, 9.54, 2.08], [10.17, 9.65, 2.56], [9.73, 2.23, 3.32], [1.09, 7.94, 1.1]], "Si": [[2.69, 1.88, 8.58], [0.81, 4.8, 1.46], [1.34, 9.18, 0.09], [0.24, 1.91, 2.47], [8.8, 5.22, 0.46], [4.4, 5.56, 9.32], [5.32, 2.39, 1.97], [9.81, 9.22, 7.28], [1.28, 0.02, 6.83], [9.92, 10.46, 1.14], [5.3, 1.41, 10.11], [3.39, 3.37, 5.97]], "Ti": [[3.98, 10.16, 1.51], [8.97, 4.18, 8.33], [5.93, 5.49, 6.75], [5.82, 9.67, 3.98], [5.21, 8.53, 6.86], [6.81, 10.61, 7.86], [3.06, 7.58, 5.04], [2.4, 7.76, 8.13], [8.24, 3.14, 2.81], [1.48, 4.57, 9.55], [0.49, 7.63, 2.78], [8.93, 9.22, 4.02], [6.94, 1.32, 4.76], [2.96, 0.79, 4.03], [7.76, 7.58, 9.09], [5.28, 7.06, 1.01], [0.8, 5.47, 6.73], [7.93, 6.56, 3.18], [6.81, 9.68, 0.35], [9.27, 1.54, 7.3], [8.6, 4.59, 5.43], [5.14, 5.19, 3.89]]}}, "density": {"method": "The volume that VASP's r²SCAN+rVV10 gave after the learned potential's quench.", "known_error": "It was 4% from the measured density (root mean square) in 45 oxide glasses and dense films.", "g_per_cm3": 3.21}, "thermal_conductivity": {"method": "Calculated by the harmonic theory of Allen and Feldman, in r²SCAN+rVV10 without spin, by our plane-wave PAW DFT code. That relaxed the cell's atoms again at its volume, to 0.003 eV/Å, and found its force constants by perturbation theory, at 500 eV and Γ. They were interpolated to 4×4×4 wavevectors, with the long-ranged forces of the Born charges. A mode's diffusivity sums its couplings to the others by the heat flux, and we gave that sum's delta function a Gaussian's standard deviation of 1.3 meV, which is four spacings of the lower half of the modes. The modes have Bose–Einstein statistics, and the structure is frozen at every temperature. Anharmonicity, the long free paths of sound waves, any electrons' heat and a film's interfaces are left out.", "known_error": "It usually reads low, and it failed its check on films. For about 55 bulk oxide glasses at room temperature, it gave a median 0.8 of the measured value, and 0.65 to 1.1 for eight in ten. About a quarter of those were measured as diffusivities, which we multiplied by our own heat capacities. For 19 oxide and nitride films the median was 0.8 too, but that range was 0.5 to 1.6, and it predicted the changes between one laboratory's films no better than assuming none. In–Zn and In–Ga–Zn oxides read 0.45 to 0.75, and no oxide of Hf or Zr could be checked. Other temperatures are nearly unchecked, and the cold values can be much lower still, as Si₃N₄'s was at 100 K.", "at_300_k_w_per_m_k": 0.962, "along_x_y_and_z_at_300_k_w_per_m_k": [0.976, 0.95, 0.961], "by_temperature_w_per_m_k": {"100 K": 0.45, "150 K": 0.643, "200 K": 0.783, "250 K": 0.886, "300 K": 0.962, "400 K": 1.06, "500 K": 1.12, "600 K": 1.16}}, "dielectric_response": {"method": "Perturbation theory in r²SCAN+rVV10 by our DFT code, on a shifted 2×2×2 mesh, with the ions' part from the harmonic modes at Γ. One soft mode can dominate that part in a cell.", "known_error": "These weren't themselves checked against measurements. In 356 oxide cells both constants were a median 2% above those of a method in VASP, whose static constant erred by about 25% against measured oxides. That one was 1.6 to 1.8 times too high for five of nine films with much La or Zr, and only 0.4 to 0.6 of the four highest measured constants, those of Nb₂O₅, SrTa₂O₆, LaLuO₃ and a bismuth borate.", "electronic_dielectric_constant": 3.91, "static_dielectric_constant": 12.9, "mean_born_charges_e": {"O": -2.18, "Si": 3.93, "Ti": 4.58}}, "run_times": ["r²SCAN+rVV10 relaxation, perturbation theory with a field and Allen–Feldman sums in our DFT code (102 atoms): 486 s on 16 vCPUs (AMD EPYC)."]}